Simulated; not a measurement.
{"formula": "Ca2Tl2N", "space_group": "P-3m1", "property": "orbital make-up of the electronic states", "method": {"name": "r²SCAN, with Löwdin's projections of the states", "program": "our DFT code", "known_error": "In our tests on 61 crystals, our DFT code and VASP agreed within 0.05 eV on a centre and 1 point on a share nine times in ten, but another choice of orbitals often changes a share by 10 to 60% of itself, and typically moves a centre by 0.1 eV, or by 0.3 for an early metal's d and 0.7 for a metal's p."}, "notes": ["Our DFT code projects the states on free atoms' orbitals, made orthogonal by Löwdin's method, and our own script averages over energy, so counts and shares are approximate.", "A shell's centre is the mean energy of the middle 80% of its filled states, over all its element's atoms, and its marks are the means around their 10% and 90% points. Its count includes its share of the bonds, so a formally empty shell has one too.", "What a shell has below the lowest energy that is counted, as in the 2s bands of N, O and F, is left out, so its count can be short.", "Energies are from the Fermi level, and states are counted down to −12 eV, or −17 for Tl 6s. A shell may have gaps between its marks, so its centre is a mean and needn't be a level. Weight in a distant band can pull a mark far out, and the centre too.", "Densities of states are of both spins, and are converged to about 5%, except beside narrow peaks and in dips. Those at the Fermi level are averaged over about 0.1 eV, so beside a steep edge they take in its tail.", "The rest of the states lies in shells that aren't named, such as most elements' outer s, or in no orbital, as between the atoms. Most metals' empty p shells aren't projected on, so their neighbours' counts and shares take in part of that weight.", "The empty d shell of Ca is projected on for the shares, and not for the counts.", "The d shell of Ca is wide enough to take in part of the neighbours' states, so its weight at the Fermi level can be too high.", "These states are calculated without spin–orbit coupling, which would split Tl 6p."], "structure": {"cell": {"a": 3.561, "c": 10.757}, "sites": [["Ca", "2d", "1/3", "2/3", 0.1158], ["Tl", "2d", "1/3", "2/3", 0.6219], ["N", "1a", 0, 0, 0]], "relaxed_in": "r²SCAN", "starting_structure": "a calculated one from the Alexandria database"}, "values": {"filled_shells": {"Tl 6s": {"electrons_per_atom": 1.6, "centre_eV": -5.75, "lower_mark_eV": -8.3, "upper_mark_eV": -3.1}, "Tl 6p": {"electrons_per_atom": 1.8, "centre_eV": -2.16, "lower_mark_eV": -7.4, "upper_mark_eV": -0.2}, "N 2p": {"electrons_per_atom": 4.9, "centre_eV": -1.47, "lower_mark_eV": -2.2, "upper_mark_eV": -1.0}}, "states_at_the_fermi_level_per_eV_per_atom": 0.3, "mean_states_per_eV_per_atom_in_ranges_from_the_fermi_level": {"−1.5 to 0 eV": 0.74, "−0.3 to 0 eV": 0.43, "0 to 0.3 eV": 0.17, "0 to 1.5 eV": 0.19}, "shares_at_the_fermi_level_percent": {"Tl 6p": 67, "Ca 3d": 13, "Tl 6s": 10, "N 2p": 4, "the rest": 5}, "states_at_the_fermi_level_per_eV_per_atom_of_its_element": {"Ca 3d": 0.098, "Tl 6s": 0.077, "Tl 6p": 0.5, "N 2p": 0.066}}, "ground_state": {"method": "r²SCAN", "program": "our DFT code", "energy_above_hull_meV_per_atom": 0, "magnetic_order": "none"}, "notes_on_the_results": {"notes": ["Within 1.5 eV of the Fermi level the density of states, per eV and atom and averaged over about 0.1 eV, is highest (1.79) at −1.05 eV. It stays above half of that from −1.33 to −0.93 eV. Within 1.5 eV of the Fermi level it is lowest (0.11) at +0.35 eV.", "The remaining notes are on the crystal's structure and ground state.", "Spin–orbit coupling takes the ground state's density of states at the Fermi level from 0.30 to 0.18 per eV per atom."]}, "run_times": {"this_property": ["Our DFT code, r²SCAN single point with density of states, 2 runs (5 atoms, 576 k-points, 2,646-point k-mesh for the density of states): 42 to 48 s each on 4 vCPUs (Intel Xeon).", "Of these, the runs added for the analysis of the shells (methods run: r²SCAN) used 3.2 vCPU-minutes.", "Of these, the runs added for the analysis of the Fermi level (methods run: r²SCAN) used 2.8 vCPU-minutes.", "A calculation may also rest on runs that weren't added for it."]}}